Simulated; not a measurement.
{"formula": "CuGaS2", "space_group": "I-42d", "property": "phonon-limited carrier mobility", "of": {"carriers": "holes"}, "method": {"name": "Iterated Boltzmann equation with all phonons and electron–phonon matrix elements in PBEsol at the structure given, dipoles and quadrupoles included, on bands that our own script fitted to HSE06's, with spin–orbit coupling in the bands but not in the permittivities", "program": "ABINIT 10.8.3, and our DFT code for HSE06's bands", "known_error": "It leaves out defects, dopants and two-phonon scattering, and in our tests on ten mobilities it gave 0.7 to 3.2 times the measured value, and typically 1.7 times."}, "notes": ["The conductivity mass is the harmonic mean over three axes.", "Values without an axis are means over directions.", "The acoustic phonons' share is that of the resistivity's mean over directions, on the coarser mesh of wavevectors.", "The remaining notes are on the crystal's structure and ground state.", "r²SCAN puts Cu's and Ag's filled d levels too high, so such a compound's gap is typically 0.6 to 1.1 eV too narrow, and can close."], "values": {"drift_mobility_300K_cm2_per_V_s": 97, "drift_mobility_by_axis_300K_cm2_per_V_s": {"a": 79, "c": 130}, "weighted_mobility_300K_cm2_per_V_s": 78, "diffusion_coefficient_300K_cm2_per_s": 2.5, "momentum_relaxation_time_300K_fs": 49, "acoustic_branches_share_of_resistance_to_nearest_5_percent": 5, "conductivity_mass_300K_in_electron_masses": 0.89, "conductivity_mass_by_axis_300K_in_electron_masses": {"a": 1.1, "c": 0.66}, "density_of_states_mass_of_all_valleys_300K_in_electron_masses": 0.87, "effective_density_of_states_300K_1e19_per_cm3": 2.0, "modelled_seebeck_coefficient_at_1e18_per_cm3_300K_microvolt_per_K": 440, "modelled_highest_power_factor_300K_microwatt_per_cm_K2": 12, "electronic_permittivity": 6.8, "static_permittivity": 9.2, "highest_phonon_energy_meV": 48}, "structure": {"cell": {"a": 5.319, "c": 10.513}, "sites": [["Cu", "4a", 0, 0, 0], ["Ga", "4b", 0, 0, 0.5], ["S", "8d", 0.2501, 0.25, 0.125]], "relaxed_in": "r²SCAN", "starting_structure": "a measured one from the Crystallography Open Database"}, "measured": ["The measured static permittivity is 9.53, a mean over directions (quoted by Petousis et al., Scientific Data, 2017).", "A static permittivity can change greatly with temperature where a phonon is soft."], "ground_state": {"method": "r²SCAN", "program": "our DFT code", "energy_above_hull_meV_per_atom": 0, "magnetic_order": "none"}, "notes_on_the_results": {"notes": ["The holes lie in one valley at Γ.", "The permittivities are PBEsol's, with its gap widened by 1.40 eV, as much as HSE06 widens it between PBEsol's edges. 1/ε∞ − 1/ε₀, together with the polar phonons' energy, sets how strongly those of long wavelength scatter. At shorter wavelengths the scattering keeps more of PBEsol's own screening.", "The Seebeck coefficient and the power factor are from a model with these carriers alone, in which the conductivity is a power of the energy, fitted to the Boltzmann equation's solution. The power factor is the highest within the doping that the model covers, at about 3 × 10¹⁹ per cm³. The model leaves out scattering by dopants, screening by their carriers, and phonon drag. In our tests on 19 samples of seven crystals, within the doping that it covers, it gave 0.3 to 1.4 times the measured Seebeck coefficients, and typically 0.8 times. It gave 1.2 to 6 times four measured power factors. With a third as many wavevectors the power factor is 17% higher. On that mesh the mobility changes the other way, so the difference comes from the model's fitted exponent or the density-of-states mass.", "With PBEsol's own bands (conductivity mass 0.93 mₑ) and electronic permittivity (8.8), the mobility would be about 1.2 times as high. With a third as many wavevectors for the carriers, the mobility is 7% lower. That is for the mean. The coarser mesh gives 78 in the basal plane and 120 along c."]}, "run_times": {"this_property": ["ABINIT, PBEsol search for band valleys with its ground state (8 atoms, bands with spin–orbit coupling): 33 min on 32 vCPUs (AMD EPYC).", "ABINIT, PBEsol DFPT electron–phonon coupling with its ground state and iterative Boltzmann mobilities (8 atoms, 3×3×3 q-mesh, k-meshes up to 28×28×28 near the band edge, bands with spin–orbit coupling): 4.8 h on 60 vCPUs (AMD EPYC)."]}}